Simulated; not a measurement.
{"formula": "Sc6C3P", "space_group": "P2_1/m", "property": "orbital make-up of the electronic states", "method": {"name": "r²SCAN, with Löwdin's projections of the states", "program": "our DFT code", "known_error": "In our tests on 61 crystals, our DFT code and VASP agreed within 0.05 eV on a centre and 1 point on a share nine times in ten, but another choice of orbitals often changes a share by 10 to 60% of itself, and typically moves a centre by 0.1 eV, or by 0.3 for an early metal's d and 0.7 for a metal's p."}, "notes": ["Our DFT code projects the states on free atoms' orbitals, made orthogonal by Löwdin's method, and our own script averages over energy, so counts and shares are approximate.", "A shell's centre is the mean energy of the middle 80% of its filled states, over all its element's atoms, and its marks are the means around their 10% and 90% points. Its count includes its share of the bonds, so a formally empty shell has one too.", "Energies are from the Fermi level, and states are counted down to −17 eV. A shell may have gaps between its marks, so its centre is a mean and needn't be a level. Weight in a distant band can pull a mark far out, and the centre too.", "Densities of states are of both spins, and are converged to about 5%, except beside narrow peaks and in dips. Those at the Fermi level are averaged over about 0.1 eV, so beside a steep edge they take in its tail.", "The rest of the states lies in shells that aren't named, such as most elements' outer s, or in no orbital, as between the atoms. Most metals' empty p shells aren't projected on, so their neighbours' counts and shares take in part of that weight.", "The d shell of Sc is wide enough to take in part of the neighbours' states, so its weight in the filled states and at the Fermi level can be too high."], "caution": "The crystal's structure or ground state is in some doubt; see the notes after the results.", "values": {"filled_shells": {"Sc 3d": {"electrons_per_atom": 1.8, "centre_eV": null, "lower_mark_eV": null, "upper_mark_eV": -0.3}, "C 2p": {"electrons_per_atom": 3.5, "centre_eV": -2.51, "lower_mark_eV": -3.8, "upper_mark_eV": -1.8}, "P 3p": {"electrons_per_atom": 4.1, "centre_eV": -3.52, "lower_mark_eV": -4.9, "upper_mark_eV": -2.0}}, "states_at_the_fermi_level_per_eV_per_atom": 0.4, "mean_states_per_eV_per_atom_in_ranges_from_the_fermi_level": {"−1.5 to 0 eV": 0.22, "−0.3 to 0 eV": 0.38, "0 to 0.3 eV": 0.5, "0 to 1.5 eV": 0.61}, "shares_at_the_fermi_level_percent": {"Sc 3d": 87, "C 2p": 4, "P 3p": 1, "the rest": 8}, "states_at_the_fermi_level_per_eV_per_atom_of_its_element": {"Sc 3d": 0.58, "C 2p": 0.053, "P 3p": 0.043}}, "structure": {"cell": {"a": 9.697, "b": 3.51, "c": 9.738, "beta": 109.59}, "sites": [["Sc", "2e", 0.0485, 0.25, 0.3894], ["Sc", "2e", 0.0865, 0.25, 0.9278], ["Sc", "2e", 0.2655, 0.25, 0.7042], ["Sc", "2e", 0.4443, 0.25, 0.1243], ["Sc", "2e", 0.5909, 0.25, 0.4492], ["Sc", "2e", 0.7626, 0.25, 0.7564], ["C", "2e", 0.0912, 0.25, 0.1578], ["C", "2e", 0.5074, 0.25, 0.6946], ["C", "2e", 0.8305, 0.25, 0.47], ["P", "2e", 0.702, 0.25, 0.0776]], "relaxed_in": "r²SCAN", "starting_structure": "a calculated one from the Alexandria database"}, "ground_state": {"method": "r²SCAN", "program": "our DFT code", "energy_above_hull_meV_per_atom": 64, "magnetic_order": "antiferromagnetic"}, "notes_on_the_results": {"notes": ["Part of Sc 3d lies far down, among the s bands, which pull its lower mark down to −7.4 eV, and can pull its centre too, which comes out at −2.42 eV, so neither is given as a value.", "Within 1.5 eV of the Fermi level the density of states, per eV and atom and averaged over about 0.1 eV, is highest (0.79) at +0.35 eV. Within 1.5 eV of the Fermi level it is lowest (0.032) at −1.05 eV.", "The remaining notes are on the crystal's structure and ground state.", "DFT often gives a metal weak moments that the real one lacks, so this one's may not be real."]}, "run_times": {"this_property": ["Our DFT code, r²SCAN single point with density of states (40 atoms, 120 k-points, 532-point k-mesh for the density of states, spin-polarised): 9.6 min on 16 vCPUs (AMD EPYC)."]}}